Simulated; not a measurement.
{"formula": "KFeIrO6", "space_group": "C2", "property": "a calculation that gave no result", "of": {"calculation": "a fit to the energies of spin orders", "settings": {"transition": "Néel"}}, "method": {"name": "a fit to the energies of spin orders, for the crystal as relaxed in r²SCAN+U (U = 2.5 eV on Fe)", "program": "The DFT code for the ground state"}, "notes": ["The remaining notes are on the crystal's structure and ground state.", "The magnetic orders were compared without spin–orbit coupling, which is strong on Ir, and can change which is lowest.", "r²SCAN+U can choose the wrong magnetic order, or give one to a crystal that really has none."], "caution": "Some of these results are doubtful; see the notes after them.", "structure": {"cell": {"a": 5.319, "b": 8.621, "c": 5.859, "beta": 92.79}, "sites": [["K", "2a", 0, 0, 0], ["Fe", "2b", 0, 0.6808, 0.5], ["Ir", "2b", 0, 0.3378, 0.5], ["O", "4c", 0.1061, 0.5177, 0.6805], ["O", "4c", 0.184, 0.2187, 0.6977], ["O", "4c", 0.1958, 0.8222, 0.6684]], "relaxed_in": "r²SCAN+U (U = 2.5 eV on Fe)", "starting_structure": "a calculated one from the Alexandria database"}, "ground_state": {"method": "r²SCAN+U", "program": "dft", "energy_above_hull_meV_per_atom": 107, "magnetic_order": "antiferromagnetic", "kind_of_order_is_decided_in_this_method": false}, "notes_on_the_results": {"notes": ["Those differ slightly, which adds to the error of any difference between the runs, and can by itself fail a check.", "The calculation in r²SCAN+U (U = 2.5 eV on Fe) gave no ordering temperature. The couplings were to be fitted to the energies of collinear orders. 14 runs were made, in cells of up to 36 atoms, of which 5 are left out, for moments that changed their sizes or directions. The k-meshes have 36 to 75 points. That leaves too few to fix the couplings, so there are no values. Spins that turn over or change size with their order don't follow a Heisenberg model.", "The remaining notes are on the crystal's structure and ground state.", "The crystal's relaxation began in space group P312 with 9 atoms in the primitive cell, and didn't keep that symmetry.", "The magnetic order is undecided, since the lowest states are too close to rank with confidence.", "The crystal has moments on Ir, which has no U, and in our tests on such compounds the gap in r²SCAN+U was typically a third of HSE06's."]}, "run_times": {"this_calculation": ["r²SCAN+U single point, 9 runs (spin-polarised): from 18 s (18 atoms, 75 k-points) to 73 s (36 atoms, 36 k-points) on 16 vCPUs, summing to 6.1 min.", "r²SCAN+U single point, 5 runs (spin-polarised): from 53 s (18 atoms, 75 k-points) to 3.1 min (36 atoms, 40 k-points) on 16 vCPUs (Intel Xeon), summing to 10 min.", "Together these used 4.3 vCPU-hours."]}}